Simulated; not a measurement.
{"formula": "Cu2MgSnTe4", "space_group": "I-42m", "property": "Seebeck coefficient against doping and temperature", "of": {"carriers": "holes"}, "method": {"name": "Boltzmann equation at a constant relaxation time, on HSE06's bands with spin–orbit coupling, as our own script fitted them to its levels and r²SCAN's", "program": "The DFT code and BoltzTraP2 26.3.1", "known_error": "In our tests on 16 doped crystals with gaps under 1 eV in r²SCAN, it missed 66 measured coefficients by 20 μV/K in the median, and nine in ten by under 70."}, "notes": ["BoltzTraP2 interpolated the bands from 167 k-points that symmetry leaves distinct, and misses further points near the edges by about 1 meV.", "Each mass is that of one parabolic band with as many holes and the same conductivity or Seebeck coefficient. Those are of the holes alone, and count the undoped crystal's own among them.", "The values without an axis are for grains of all orientations side by side.", "While one sign of carrier conducts, the coefficient depends on how the relaxation time changes with energy, and not on its length. The second set of values has scattering in proportion to the density of states, which in doped crystals missed measurements by more, nearly always falling short, and sometimes had the wrong sign.", "The highest power factor is sought among the dopings of 10¹⁷ to 10²¹ per cm³ that give the coefficient the carriers' own sign, and leave the Fermi level within 0.5 eV of the gap.", "Doping only moves the Fermi level in the static crystal's bands, which is crude at 10²¹ per cm³. Phonon drag and polarons are left out, and whether the crystal can be so doped or so heated isn't calculated.", "The remaining notes are on the crystal's structure and ground state.", "The ground state's two gaps alone don't show whether spin–orbit coupling has inverted the bands.", "r²SCAN+rVV10 puts Cu's and Ag's filled d levels too high, so such a compound's gap is typically 0.6 to 1.1 eV too narrow, and can close.", "With spin–orbit coupling a gap in r²SCAN+rVV10 is usually too narrow, unless the bands are inverted, so it needn't be nearer the real one than the gap without."], "caution": "Some of these results are doubtful; see the notes after them.", "structure": {"cell": {"a": 6.197, "c": 12.299}, "sites": [["Cu", "4d", 0, 0.5, 0.25], ["Mg", "2a", 0, 0, 0], ["Sn", "2b", 0, 0, 0.5], ["Te", "8i", 0.2497, 0.2497, 0.1405]], "relaxed_in": "r²SCAN+rVV10", "starting_structure": "a calculated one from the Open Quantum Materials Database"}, "values": {"net_doping_per_cm3": [1e+18, 1e+19, 1e+20, 1e+21], "seebeck_coefficient_microvolt_per_K": {"300 K": [448, 254, 94, 28], "600 K": [543, 348, 168, 58], "900 K": [296, 403, 223, 87]}, "seebeck_coefficient_with_scattering_by_density_of_states_microvolt_per_K": {"300 K": [396, 206, 54, 5], "600 K": [482, 288, 112, 14], "900 K": [184, 334, 156, 26]}, "seebeck_coefficient_by_axis_microvolt_per_K": {"a": {"300 K": [447, 253, 93, 29], "600 K": [542, 348, 169, 59], "900 K": [262, 403, 224, 90]}, "c": {"300 K": [450, 257, 95, 26], "600 K": [544, 349, 168, 55], "900 K": [367, 404, 220, 82]}}, "conductivity_over_relaxation_time_1e18_per_ohm_m_s": {"300 K": [0.06, 0.6, 5.6, 45], "600 K": [0.056, 0.56, 5.3, 43], "900 K": [0.088, 0.52, 5.0, 42]}, "conductivity_over_relaxation_time_by_axis_1e18_per_ohm_m_s": {"a": {"300 K": [0.06, 0.59, 5.5, 45], "600 K": [0.055, 0.55, 5.2, 43], "900 K": [0.089, 0.52, 4.9, 42]}, "c": {"300 K": [0.061, 0.61, 5.8, 45], "600 K": [0.058, 0.58, 5.5, 44], "900 K": [0.085, 0.54, 5.2, 42]}}, "undoped_seebeck_coefficient_microvolt_per_K": {"600 K": -160, "900 K": -64}, "undoped_seebeck_coefficient_with_scattering_by_density_of_states_microvolt_per_K": {"600 K": -291, "900 K": -141}, "undoped_seebeck_coefficient_by_axis_microvolt_per_K": {"a": {"600 K": -204, "900 K": -112}, "c": {"600 K": -59, "900 K": 55}}, "undoped_conductivity_over_relaxation_time_1e18_per_ohm_m_s": {"600 K": 0.0036, "900 K": 0.074}, "undoped_conductivity_over_relaxation_time_by_axis_1e18_per_ohm_m_s": {"a": {"600 K": 0.0038, "900 K": 0.079}, "c": {"600 K": 0.0033, "900 K": 0.064}}, "undoped_carriers_of_each_sign_per_cm3": {"600 K": 2.6e+16, "900 K": 6.2e+17}, "fermi_level_below_the_valence_band_top_eV": {"300 K": [-0.07, -0.01, 0.1, 0.4], "600 K": [-0.2, -0.07, 0.08, 0.39], "900 K": [-0.33, -0.17, 0.03, 0.37]}, "conductivity_mass_in_electron_masses": {"300 K": [0.47, 0.47, 0.5, 0.63], "600 K": [0.5, 0.51, 0.53, 0.65], "900 K": [0.54, 0.54, 0.56, 0.67]}, "seebeck_mass_in_electron_masses": {"300 K": [0.7, 0.7, 0.72, 0.93], "600 K": [0.74, 0.75, 0.78, 0.98], "900 K": [0.8, 0.81, 0.84, 1.0]}, "highest_power_factor_over_relaxation_time_1e10_W_per_m_K2_s": {"300 K": 5.2, "600 K": 17, "900 K": 33}, "doping_at_that_power_factor_per_cm3": {"300 K": 5e+19, "600 K": 3e+20, "900 K": 6e+20}, "seebeck_coefficient_at_that_power_factor_microvolt_per_K": {"300 K": 136, "600 K": 100, "900 K": 111}, "gap_of_these_bands_eV": 0.75}, "ground_state": {"method": "r²SCAN+rVV10", "program": "dft", "energy_above_hull_meV_per_atom": 28, "magnetic_order": "none"}, "notes_on_the_results": {"notes": ["The bands are r²SCAN's, corrected by a fit to HSE06's own levels at 35 k-points. Near the edges the fit misses a point that is left out of it by about 6 meV, on average.", "The bands have a gap of 0.75 eV, against a gap of 0.26 eV in r²SCAN with spin–orbit coupling. HSE06 was made self-consistent on a thin k-mesh, which can widen a narrow gap by about 0.05 eV.", "Within 0.3 eV of their top, the valence bands have maxima at Γ (one valley, shared by 2 bands).", "The undoped crystal's own electrons and holes change the coefficient by 10 μV/K or more up to 10¹⁸ per cm³ at 900 K, and the second set's often at heavier doping and lower temperature too. Those values hang on the gap, and on giving electrons and holes the same relaxation time.", "The undoped values hang on the gap, and the coefficient above all on the assumption that electrons and holes have the same relaxation time. At 600 K they hold only for a perfect crystal, since a real one's defects can outnumber so few carriers. At 300 K the gap is too wide for the sums to give them."]}, "run_times": {"this_property": ["r²SCAN single point, 2 runs (8 atoms): 11 s (144 k-points) and 16 s (36 k-points) on 4 vCPUs (AMD EPYC).", "r²SCAN single point with band energies, 2 runs (8 atoms, 5×5×5 k-mesh): 14 s (bands at 7 k-points) and 23 s (bands at 61 k-points) on 4 vCPUs (AMD EPYC).", "r²SCAN+SOC single point with band energies, 5 runs (8 atoms, 75 k-points): from 16 s (bands at 13 k-points) to 46 s (bands at 83 k-points) on 16 vCPUs (AMD EPYC), summing to 2.3 min.", "r²SCAN+SOC single point with band energies (8 atoms, 75 k-points, bands at 5 k-points): 32 s on 4 vCPUs (AMD EPYC).", "Gaussian-process model of a hybrid's correction to the bands, 3 runs: 1 to 2 s each on 4 vCPUs (AMD EPYC), summing to 5 s.", "HSE06+SOC single point with band energies, 2 runs (8 atoms, 16 k-points, light settings): 4.3 min (bands at 18 k-points) and 4.5 min (bands at 12 k-points) on 16 vCPUs (AMD EPYC).", "BoltzTraP2, band interpolation and Boltzmann transport (8 atoms, 8 bands, 167 irreducible k-points): 10 s on 4 vCPUs (AMD EPYC).", "BoltzTraP2, band interpolation and search for valleys (8 atoms, 8 bands, 167 irreducible k-points): 8 s on 4 vCPUs (AMD EPYC).", "Together these used 3.1 vCPU-hours."]}}